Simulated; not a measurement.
{"material": "amorphous Al₁O₁.₂₉N₀.₁₄ on GaAs", "family": "amorphous insulators on silicon, germanium and other cubic channels", "design": {"channel": "GaAs", "host": "Al", "guest": null, "share": 0.2, "nitrogen": 0.1}, "what": "one periodic stack of amorphous Al₁O₁.₂₉N₀.₁₄ and GaAs(001), with two interfaces", "formula": "Al66Ga48As40N10O96", "method": "A stack is periodic, with two abrupt interfaces on GaAs(001), and has no native oxide, interlayer, hydrogen or fixed charge. Both of the channel's faces end in Ga. The insulator has just enough extra anions to take the electrons of the faces' cut bonds. The insulator was melted and quenched between the faces by the learned potential PET-MAD, with every mass set to 25 u, under restraints that keep the channel whole, its back bonds free of anions, the anions apart and the film unpolarised. Then r²SCAN relaxed it for up to about eight steps at one k-point, with the channel's inner planes held, and lined up the two sides by the potentials at their atoms. The insulator's edges are medians over 6 cells of the glass alone, which PET-MAD quenched and r²SCAN relaxed. They are from PBE0 with 1/ε∞ of exact exchange, in one snapshot of PET-MAD's zero-point and 300 K vibrations. The channel's edges are HSE06's at r²SCAN's lattice, with the valence edge raised as spin–orbit coupling raises r²SCAN's. The code is our DFT code, but for the channel's lattice and spin–orbit shift and the glass's ε∞, which are VASP's.", "check_against_measurements": {"summary": "This method failed its check, against internal photoemission from one group on 12 channels and photoemission from seven groups on silicon. Between channels, a change in the insulator's conduction edge over the channel's valence edge was 0.68 eV off (root mean square), where 0.5 was allowed and predicting no change gives 0.70. A change of insulator was 0.69 eV off for electrons, against 0.64, and 0.87 for holes, against 0.92. Without silica, both were about twice as far off as predicting no change. Against internal photoemission, the conduction edges of insulators other than silica lay 0.5 eV too low on silicon, on average, and 0.5 eV too high on germanium. Barriers for holes were 0.7 eV too high on average, and Al₂O₃'s and HfO₂'s on silicon 0.9 to 2.3 eV too high. Nine of the alloy channels weren't compared, SiGe among them. The channel's gap, which the barrier for electrons subtracts, is unchecked, as are the density, the permittivity and the bonds.", "properties": {}}, "caveats": ["The potential feels no long-range field, and it sets where the ions near the interface end up, and so the interface's dipole. Melting eight pairs again in r²SCAN moved their mean barriers by up to 0.7 eV, and the standard errors leave that out.", "A stack has a gap if r²SCAN gives it over 0.3 eV at its one k-point. The others are averaged in, and the mean is unsound if they are the majority.", "By our own rule, a cell is partly crystallised if its cations' strongest Bragg peak is over half a perfect crystal's. Glassy ones have 0.15 to 0.4 of it, and some lie between.", "The hybrid's gaps of these glasses can miss those of real films by about 2 eV either way. Silica's is 9.9 eV against a measured 8.9 (Afanas'ev and Stesmans, 2000)."], "against_photoemission": "This very pair wasn't compared. In the check's Al₂O₃ on GaAs, the insulator's conduction edge over the channel's valence edge is 0.12 eV below one group's measured value, and the barrier for holes is 1.19 eV above what follows from that group's gap of the insulator. Nitrogen moves the valence edge, and this design may miss by another amount.", "this_stack": {"electron_barrier_ev": 2.456, "hole_barrier_ev": 2.791, "r2scan_gap_at_one_k_point_ev": 1.297}, "mean_of_all_stacks": {"electron_barrier_ev": 2.132, "hole_barrier_ev": 3.115, "percent_with_a_gap": 90.0}, "partly_crystallised": false, "strongest_bragg_peak_of_the_cations": 0.202, "mean_atom_of_the_channel_faces": {"bonds_to_insulator_anions": 2.0, "bonds_to_insulator_cations": 0.375, "bonds_along_the_face": 0.0, "share_with_under_four_bonds": 0.0}, "largest_force_left_ev_angstrom": 0.093, "quench_ps": 13.8, "structure_from_learned_potential": {"lattice_angstrom": [[11.336, 0.0, 0.0], [0.0, 11.336, 0.0], [0.0, 0.0, 31.593]], "sites_fractional": [["Ga", 0.038, 0.0062, 0.45], ["Ga", 0.251, 0.225, 0.4492], ["Ga", 0.9545, 0.4522, 0.4561], ["Ga", 0.2668, 0.7496, 0.4561], ["Ga", 0.5399, 0.0253, 0.4508], ["Ga", 0.7599, 0.2318, 0.437], ["Ga", 0.5116, 0.5212, 0.4518], ["Ga", 0.7334, 0.7396, 0.451], ["As", 0.1188, 0.3651, 0.4097], ["As", 0.3863, 0.1201, 0.4025], ["As", 0.1316, 0.86, 0.406], ["As", 0.3785, 0.628, 0.4059], ["As", 0.6186, 0.3718, 0.4054], ["As", 0.8997, 0.1177, 0.3979], ["As", 0.6257, 0.8737, 0.4042], ["As", 0.8707, 0.6138, 0.4095], ["Ga", 0.008, 0.2547, 0.3565], ["Ga", 0.2515, 0.9962, 0.3599], ["Ga", 0.9961, 0.7436, 0.3611], ["Ga", 0.2449, 0.4958, 0.3621], ["Ga", 0.4978, 0.2511, 0.3577], ["Ga", 0.7542, 0.9993, 0.3588], ["Ga", 0.501, 0.7527, 0.3586], ["Ga", 0.7472, 0.4989, 0.3604], ["As", 0.125, 0.125, 0.314], ["As", 0.375, 0.375, 0.314], ["As", 0.125, 0.625, 0.314], ["As", 0.375, 0.875, 0.314], ["As", 0.625, 0.125, 0.314], ["As", 0.875, 0.375, 0.314], ["As", 0.625, 0.625, 0.314], ["As", 0.875, 0.875, 0.314], ["Ga", 0.0, 0.0, 0.2691], ["Ga", 0.25, 0.25, 0.2691], ["Ga", 0.0, 0.5, 0.2691], ["Ga", 0.25, 0.75, 0.2691], ["Ga", 0.5, 0.0, 0.2691], ["Ga", 0.75, 0.25, 0.2691], ["Ga", 0.5, 0.5, 0.2691], ["Ga", 0.75, 0.75, 0.2691], ["As", 0.125, 0.375, 0.2243], ["As", 0.375, 0.125, 0.2243], ["As", 0.125, 0.875, 0.2243], ["As", 0.375, 0.625, 0.2243], ["As", 0.625, 0.375, 0.2243], ["As", 0.875, 0.125, 0.2243], ["As", 0.625, 0.875, 0.2243], ["As", 0.875, 0.625, 0.2243], ["Ga", 0.0, 0.25, 0.1794], ["Ga", 0.25, 0.0, 0.1794], ["Ga", 0.0, 0.75, 0.1794], ["Ga", 0.25, 0.5, 0.1794], ["Ga", 0.5, 0.25, 0.1794], ["Ga", 0.75, 0.0, 0.1794], ["Ga", 0.5, 0.75, 0.1794], ["Ga", 0.75, 0.5, 0.1794], ["As", 0.125, 0.125, 0.1346], ["As", 0.375, 0.375, 0.1346], ["As", 0.125, 0.625, 0.1346], ["As", 0.375, 0.875, 0.1346], ["As", 0.625, 0.125, 0.1346], ["As", 0.875, 0.375, 0.1346], ["As", 0.625, 0.625, 0.1346], ["As", 0.875, 0.875, 0.1346], ["Ga", 0.9954, 0.0045, 0.0925], ["Ga", 0.2483, 0.2557, 0.0906], ["Ga", 0.9952, 0.5104, 0.0895], ["Ga", 0.2506, 0.7496, 0.0891], ["Ga", 0.5054, 0.9974, 0.089], ["Ga", 0.7475, 0.2537, 0.0887], ["Ga", 0.4979, 0.502, 0.0876], ["Ga", 0.7468, 0.7551, 0.0861], ["As", 0.1208, 0.3856, 0.0473], ["As", 0.3876, 0.1375, 0.0495], ["As", 0.1269, 0.8875, 0.0494], ["As", 0.3629, 0.6177, 0.0389], ["As", 0.6289, 0.3845, 0.0404], ["As", 0.8746, 0.1253, 0.0462], ["As", 0.6148, 0.8744, 0.0374], ["As", 0.888, 0.6405, 0.0399], ["Ga", 0.0033, 0.2537, 0.0053], ["Ga", 0.2367, 0.0376, 0.0123], ["Ga", 0.0189, 0.7815, 0.9959], ["Ga", 0.2554, 0.4645, 0.9939], ["Ga", 0.494, 0.2604, 0.9982], ["Ga", 0.7785, 0.9813, 0.0008], ["Ga", 0.4856, 0.727, 0.9905], ["Ga", 0.7378, 0.5357, 0.9991], ["O", 0.4627, 0.9103, 0.8683], ["O", 0.9212, 0.8919, 0.67], ["Al", 0.3272, 0.5391, 0.5373], ["O", 0.9672, 0.4247, 0.8831], ["O", 0.5252, 0.0185, 0.7935], ["O", 0.0035, 0.8623, 0.8973], ["Al", 0.016, 0.3659, 0.5466], ["O", 0.4704, 0.4182, 0.6271], ["Al", 0.5248, 0.0625, 0.6394], ["O", 0.7079, 0.8948, 0.8286], ["O", 0.8301, 0.3326, 0.4768], ["Al", 0.5058, 0.8533, 0.6598], ["Al", 0.4841, 0.5564, 0.6537], ["O", 0.7186, 0.6958, 0.7056], ["O", 0.1716, 0.0557, 0.8574], ["Al", 0.2009, 0.0699, 0.7635], ["Al", 0.2341, 0.9821, 0.6021], ["O", 0.4719, 0.4401, 0.9002], ["O", 0.3985, 0.7375, 0.9385], ["O", 0.2585, 0.0068, 0.9548], ["O", 0.9293, 0.4768, 0.8022], ["O", 0.2563, 0.2466, 0.9047], ["Al", 0.517, 0.8932, 0.7561], ["N", 0.6031, 0.6766, 0.8809], ["Al", 0.5501, 0.5254, 0.8643], ["Al", 0.392, 0.285, 0.6212], ["Al", 0.598, 0.58, 0.528], ["Al", 0.6399, 0.6518, 0.7574], ["Al", 0.0083, 0.9173, 0.7171], ["Al", 0.3361, 0.7153, 0.7115], ["O", 0.87, 0.6733, 0.5505], ["Al", 0.3186, 0.0137, 0.507], ["Al", 0.2742, 0.9294, 0.6841], ["O", 0.1175, 0.6467, 0.5742], ["O", 0.881, 0.0332, 0.8746], ["O", 0.6252, 0.6667, 0.5716], ["Al", 0.7582, 0.3434, 0.5276], ["Al", 0.2617, 0.4556, 0.7084], ["Al", 0.191, 0.1443, 0.9402], ["O", 0.7548, 0.306, 0.6433], ["Al", 0.4971, 0.4118, 0.7794], ["Al", 0.7419, 0.9935, 0.5998], ["Al", 0.3992, 0.6642, 0.8057], ["O", 0.4171, 0.2585, 0.5673], ["O", 0.9683, 0.2858, 0.7719], ["O", 0.1254, 0.4471, 0.7437], ["Al", 0.3494, 0.3727, 0.9201], ["O", 0.3546, 0.6954, 0.8589], ["O", 0.5504, 0.176, 0.9552], ["O", 0.2231, 0.4723, 0.9306], ["N", 0.9583, 0.0174, 0.5011], ["O", 0.1853, 0.4722, 0.6553], ["O", 0.9253, 0.3322, 0.9654], ["O", 0.7867, 0.5333, 0.9406], ["Al", 0.4691, 0.3225, 0.5205], ["Al", 0.3756, 0.1978, 0.707], ["O", 0.8737, 0.4844, 0.7112], ["Al", 0.0815, 0.0809, 0.5328], ["O", 0.2647, 0.8354, 0.5804], ["Al", 0.1831, 0.8137, 0.7794], ["O", 0.763, 0.0391, 0.9456], ["Al", 0.1388, 0.9157, 0.9268], ["O", 0.144, 0.9767, 0.6507], ["O", 0.2366, 0.4238, 0.5565], ["O", 0.3298, 0.2769, 0.4969], ["O", 0.0772, 0.9892, 0.5781], ["N", 0.5531, 0.3038, 0.8206], ["O", 0.0362, 0.4354, 0.5969], ["N", 0.4882, 0.2117, 0.662], ["O", 0.0423, 0.7707, 0.5159], ["O", 0.9016, 0.885, 0.9754], ["Al", 0.2155, 0.2089, 0.8479], ["O", 0.4525, 0.2338, 0.752], ["O", 0.1499, 0.1804, 0.992], ["Al", 0.1421, 0.3182, 0.6513], ["Al", 0.2482, 0.7179, 0.9069], ["Al", 0.9678, 0.4317, 0.7488], ["Al", 0.5907, 0.1066, 0.5393], ["Al", 0.0189, 0.7413, 0.8611], ["O", 0.6221, 0.6355, 0.4755], ["N", 0.424, 0.8528, 0.712], ["O", 0.7978, 0.8439, 0.4909], ["O", 0.7624, 0.8088, 0.9092], ["Al", 0.977, 0.9601, 0.6214], ["O", 0.3399, 0.4301, 0.7606], ["N", 0.4687, 0.4863, 0.5119], ["O", 0.8279, 0.0674, 0.7907], ["O", 0.605, 0.0994, 0.5948], ["N", 0.388, 0.9667, 0.6366], ["Al", 0.6783, 0.3259, 0.8533], ["O", 0.0417, 0.2195, 0.8526], ["O", 0.4785, 0.7093, 0.6392], ["Al", 0.7768, 0.9251, 0.7775], ["O", 0.6659, 0.9057, 0.7397], ["Al", 0.7993, 0.0042, 0.4942], ["O", 0.184, 0.3968, 0.8399], ["Al", 0.58, 0.9802, 0.8439], ["N", 0.652, 0.9301, 0.6511], ["O", 0.6999, 0.09, 0.4617], ["O", 0.3701, 0.3533, 0.9759], ["O", 0.7261, 0.027, 0.5415], ["O", 0.8698, 0.3228, 0.566], ["O", 0.1841, 0.0848, 0.4765], ["O", 0.8209, 0.5376, 0.6271], ["Al", 0.857, 0.1919, 0.66], ["Al", 0.3066, 0.9748, 0.8504], ["O", 0.2395, 0.866, 0.8876], ["O", 0.2588, 0.2992, 0.6931], ["O", 0.7319, 0.2961, 0.9088], ["O", 0.5988, 0.506, 0.7527], ["O", 0.0482, 0.0533, 0.7475], ["O", 0.1232, 0.6359, 0.8833], ["O", 0.6531, 0.0999, 0.8693], ["Al", 0.9228, 0.1468, 0.7543], ["Al", 0.189, 0.7658, 0.5386], ["Al", 0.3315, 0.738, 0.6171], ["Al", 0.7051, 0.6683, 0.9269], ["Al", 0.0273, 0.0781, 0.8739], ["O", 0.2878, 0.6976, 0.7672], ["O", 0.2629, 0.9441, 0.7954], ["Al", 0.9024, 0.8269, 0.5354], ["O", 0.3741, 0.5672, 0.6953], ["O", 0.4659, 0.5316, 0.8178], ["O", 0.8805, 0.8659, 0.744], ["Al", 0.2119, 0.3738, 0.7843], ["Al", 0.82, 0.5606, 0.8253], ["O", 0.8416, 0.1396, 0.7095], ["O", 0.2104, 0.2148, 0.7888], ["Al", 0.7649, 0.5549, 0.6826], ["O", 0.0692, 0.7811, 0.8122], ["O", 0.1445, 0.7755, 0.9557], ["O", 0.7398, 0.6736, 0.7997], ["N", 0.4761, 0.0433, 0.5041], ["Al", 0.8652, 0.9249, 0.9199], ["O", 0.8753, 0.6735, 0.8592], ["O", 0.8651, 0.8878, 0.5854], ["Al", 0.792, 0.1139, 0.8415], ["O", 0.6239, 0.4937, 0.6702], ["O", 0.0977, 0.2361, 0.539], ["O", 0.2583, 0.0796, 0.5534], ["O", 0.6186, 0.2626, 0.5226], ["Al", 0.2548, 0.257, 0.5533], ["O", 0.1514, 0.8612, 0.7273], ["Al", 0.6025, 0.342, 0.6538], ["O", 0.259, 0.6502, 0.5057], ["Al", 0.0092, 0.6209, 0.5353], ["Al", 0.6732, 0.1549, 0.9252], ["O", 0.7157, 0.4843, 0.5425], ["O", 0.521, 0.7468, 0.7815], ["O", 0.3271, 0.598, 0.5915], ["O", 0.2908, 0.0678, 0.7174], ["Al", 0.7636, 0.8609, 0.6944], ["O", 0.8648, 0.0802, 0.6222], ["O", 0.0613, 0.0627, 0.9276], ["O", 0.9851, 0.2879, 0.6536], ["Al", 0.9547, 0.3334, 0.8301], ["Al", 0.1754, 0.5202, 0.6007], ["Al", 0.7623, 0.6013, 0.5799], ["O", 0.7066, 0.4797, 0.8527], ["O", 0.8134, 0.265, 0.8352], ["Al", 0.1198, 0.4784, 0.8848], ["Al", 0.8916, 0.3911, 0.6195], ["N", 0.0102, 0.4835, 0.5082], ["O", 0.2684, 0.8677, 0.498], ["O", 0.2377, 0.253, 0.6133], ["Al", 0.474, 0.1748, 0.8024], ["O", 0.367, 0.1268, 0.8408], ["Al", 0.8544, 0.3948, 0.9233], ["Al", 0.7323, 0.7544, 0.8527], ["O", 0.2571, 0.7603, 0.6654], ["O", 0.6302, 0.6559, 0.976], ["Al", 0.4687, 0.7638, 0.8887]]}, "structure_after_r2scan": {"lattice_angstrom": [[11.336, 0.0, 0.0], [0.0, 11.336, 0.0], [0.0, 0.0, 31.593]], "sites_fractional": [["Ga", 0.0334, 0.009, 0.4525], ["Ga", 0.2443, 0.2247, 0.4483], ["Ga", 0.9451, 0.4492, 0.4564], ["Ga", 0.2564, 0.7484, 0.4576], ["Ga", 0.5292, 0.0262, 0.4503], ["Ga", 0.7521, 0.2301, 0.4368], ["Ga", 0.5031, 0.5194, 0.4517], ["Ga", 0.7232, 0.7371, 0.4501], ["As", 0.113, 0.3656, 0.41], ["As", 0.3822, 0.1225, 0.4016], ["As", 0.1246, 0.8603, 0.4073], ["As", 0.3718, 0.6289, 0.4063], ["As", 0.6134, 0.3714, 0.4055], ["As", 0.8963, 0.1168, 0.399], ["As", 0.619, 0.8734, 0.4039], ["As", 0.8657, 0.613, 0.41], ["Ga", 0.0057, 0.2529, 0.3568], ["Ga", 0.248, 0.9936, 0.3605], ["Ga", 0.9939, 0.7421, 0.3615], ["Ga", 0.2419, 0.4946, 0.3623], ["Ga", 0.4968, 0.2501, 0.3571], ["Ga", 0.7519, 0.9972, 0.3594], ["Ga", 0.4977, 0.7498, 0.3586], ["Ga", 0.7451, 0.4973, 0.3605], ["As", 0.125, 0.125, 0.314], ["As", 0.375, 0.375, 0.314], ["As", 0.125, 0.625, 0.314], ["As", 0.375, 0.875, 0.314], ["As", 0.625, 0.125, 0.314], ["As", 0.875, 0.375, 0.314], ["As", 0.625, 0.625, 0.314], ["As", 0.875, 0.875, 0.314], ["Ga", 0.0, 0.0, 0.2691], ["Ga", 0.25, 0.25, 0.2691], ["Ga", 0.0, 0.5, 0.2691], ["Ga", 0.25, 0.75, 0.2691], ["Ga", 0.5, 0.0, 0.2691], ["Ga", 0.75, 0.25, 0.2691], ["Ga", 0.5, 0.5, 0.2691], ["Ga", 0.75, 0.75, 0.2691], ["As", 0.125, 0.375, 0.2243], ["As", 0.375, 0.125, 0.2243], ["As", 0.125, 0.875, 0.2243], ["As", 0.375, 0.625, 0.2243], ["As", 0.625, 0.375, 0.2243], ["As", 0.875, 0.125, 0.2243], ["As", 0.625, 0.875, 0.2243], ["As", 0.875, 0.625, 0.2243], ["Ga", 0.0, 0.25, 0.1794], ["Ga", 0.25, 0.0, 0.1794], ["Ga", 0.0, 0.75, 0.1794], ["Ga", 0.25, 0.5, 0.1794], ["Ga", 0.5, 0.25, 0.1794], ["Ga", 0.75, 0.0, 0.1794], ["Ga", 0.5, 0.75, 0.1794], ["Ga", 0.75, 0.5, 0.1794], ["As", 0.125, 0.125, 0.1346], ["As", 0.375, 0.375, 0.1346], ["As", 0.125, 0.625, 0.1346], ["As", 0.375, 0.875, 0.1346], ["As", 0.625, 0.125, 0.1346], ["As", 0.875, 0.375, 0.1346], ["As", 0.625, 0.625, 0.1346], ["As", 0.875, 0.875, 0.1346], ["Ga", 0.9966, 0.0027, 0.092], ["Ga", 0.2501, 0.2532, 0.0906], ["Ga", 0.9966, 0.507, 0.0893], ["Ga", 0.2511, 0.749, 0.0889], ["Ga", 0.5059, 0.9957, 0.0888], ["Ga", 0.7496, 0.2518, 0.0881], ["Ga", 0.4986, 0.5003, 0.0874], ["Ga", 0.747, 0.7534, 0.086], ["As", 0.1202, 0.3786, 0.0473], ["As", 0.3862, 0.1336, 0.0489], ["As", 0.1274, 0.8858, 0.0487], ["As", 0.361, 0.614, 0.0396], ["As", 0.6284, 0.3804, 0.0403], ["As", 0.8764, 0.1221, 0.0451], ["As", 0.6135, 0.87, 0.0373], ["As", 0.8866, 0.6357, 0.0402], ["Ga", 0.009, 0.245, 0.003], ["Ga", 0.2346, 0.0369, 0.0104], ["Ga", 0.0163, 0.7747, 0.9967], ["Ga", 0.2538, 0.461, 0.9948], ["Ga", 0.4926, 0.2566, 0.9981], ["Ga", 0.7782, 0.9749, 0.0014], ["Ga", 0.4841, 0.7208, 0.9905], ["Ga", 0.7358, 0.5311, 0.9993], ["O", 0.4595, 0.9025, 0.8681], ["O", 0.9135, 0.8839, 0.6654], ["Al", 0.3145, 0.5362, 0.5381], ["O", 0.9659, 0.4118, 0.8836], ["O", 0.5225, 0.0115, 0.7931], ["O", 0.0001, 0.851, 0.8986], ["Al", 0.0011, 0.3621, 0.5468], ["O", 0.4562, 0.4129, 0.628], ["Al", 0.5101, 0.0567, 0.6406], ["O", 0.7084, 0.8869, 0.8273], ["O", 0.8189, 0.3306, 0.4772], ["Al", 0.4971, 0.8462, 0.6605], ["Al", 0.4715, 0.5523, 0.6539], ["O", 0.7148, 0.6886, 0.7059], ["O", 0.1822, 0.0612, 0.874], ["Al", 0.1951, 0.0667, 0.7645], ["Al", 0.2156, 0.9761, 0.6085], ["O", 0.4715, 0.4373, 0.9015], ["O", 0.3965, 0.7291, 0.9389], ["O", 0.2559, 0.9949, 0.954], ["O", 0.9247, 0.4665, 0.803], ["O", 0.2583, 0.2488, 0.9056], ["Al", 0.518, 0.8839, 0.7566], ["N", 0.601, 0.6689, 0.8805], ["Al", 0.5487, 0.5164, 0.864], ["Al", 0.3794, 0.2787, 0.6219], ["Al", 0.5861, 0.5779, 0.5281], ["Al", 0.6365, 0.6437, 0.7577], ["Al", 0.0217, 0.9217, 0.7076], ["Al", 0.3265, 0.7097, 0.7139], ["O", 0.8567, 0.6671, 0.5501], ["Al", 0.3016, 0.0127, 0.5068], ["Al", 0.2761, 0.9256, 0.689], ["O", 0.1048, 0.641, 0.5749], ["O", 0.8802, 0.0232, 0.875], ["O", 0.6144, 0.6649, 0.5714], ["Al", 0.7446, 0.3396, 0.5276], ["Al", 0.2519, 0.4498, 0.7091], ["Al", 0.1909, 0.1296, 0.9349], ["O", 0.742, 0.303, 0.6439], ["Al", 0.4929, 0.4021, 0.7793], ["Al", 0.713, 0.9894, 0.5979], ["Al", 0.3956, 0.6556, 0.8066], ["O", 0.403, 0.2532, 0.5675], ["O", 0.9617, 0.2768, 0.7714], ["O", 0.117, 0.4408, 0.7443], ["Al", 0.349, 0.372, 0.9217], ["O", 0.3523, 0.6842, 0.8601], ["O", 0.5474, 0.1702, 0.9552], ["O", 0.2219, 0.4719, 0.9317], ["N", 0.9504, 0.0159, 0.5038], ["O", 0.1731, 0.4636, 0.6558], ["O", 0.924, 0.3286, 0.9663], ["O", 0.7849, 0.5267, 0.941], ["Al", 0.4546, 0.3208, 0.521], ["Al", 0.372, 0.1964, 0.709], ["O", 0.8647, 0.4745, 0.7111], ["Al", 0.0662, 0.0774, 0.5394], ["O", 0.243, 0.8321, 0.584], ["Al", 0.173, 0.81, 0.7822], ["O", 0.7604, 0.0317, 0.9462], ["Al", 0.1349, 0.9038, 0.9278], ["O", 0.1414, 0.9741, 0.6611], ["O", 0.2257, 0.4196, 0.5578], ["O", 0.3154, 0.2758, 0.4976], ["O", 0.0582, 0.9933, 0.5868], ["N", 0.5517, 0.2972, 0.8217], ["O", 0.0217, 0.4328, 0.5968], ["N", 0.4792, 0.2075, 0.6627], ["O", 0.0294, 0.7675, 0.5172], ["O", 0.8965, 0.8752, 0.9766], ["Al", 0.2172, 0.208, 0.8496], ["O", 0.4529, 0.2372, 0.7529], ["O", 0.156, 0.1776, 0.9877], ["Al", 0.1314, 0.3093, 0.6527], ["Al", 0.2453, 0.7063, 0.9073], ["Al", 0.9594, 0.4235, 0.7492], ["Al", 0.5715, 0.1051, 0.5385], ["Al", 0.0132, 0.7307, 0.8624], ["O", 0.6137, 0.632, 0.4754], ["N", 0.4206, 0.8443, 0.7135], ["O", 0.7871, 0.8435, 0.4896], ["O", 0.7589, 0.8027, 0.9091], ["Al", 0.935, 0.9553, 0.617], ["O", 0.3322, 0.425, 0.7611], ["N", 0.4561, 0.4848, 0.5118], ["O", 0.83, 0.0573, 0.7904], ["O", 0.5805, 0.0897, 0.5937], ["N", 0.376, 0.9603, 0.6387], ["Al", 0.6779, 0.316, 0.8538], ["O", 0.0414, 0.2055, 0.8515], ["O", 0.4662, 0.7045, 0.6391], ["Al", 0.7839, 0.9144, 0.776], ["O", 0.6669, 0.8944, 0.7403], ["Al", 0.7896, 0.0044, 0.4948], ["O", 0.18, 0.3892, 0.8408], ["Al", 0.5787, 0.9705, 0.8432], ["N", 0.6397, 0.9252, 0.6509], ["O", 0.6911, 0.0883, 0.4607], ["O", 0.3718, 0.3553, 0.9774], ["O", 0.7079, 0.028, 0.5402], ["O", 0.8556, 0.3183, 0.5662], ["O", 0.1806, 0.0838, 0.473], ["O", 0.8095, 0.5328, 0.6271], ["Al", 0.8416, 0.1867, 0.6594], ["Al", 0.3037, 0.9702, 0.854], ["O", 0.234, 0.854, 0.8875], ["O", 0.2509, 0.2921, 0.694], ["O", 0.7304, 0.2871, 0.9095], ["O", 0.5937, 0.4983, 0.752], ["O", 0.0487, 0.055, 0.7433], ["O", 0.1189, 0.6266, 0.8835], ["O", 0.652, 0.0888, 0.8694], ["Al", 0.9187, 0.1378, 0.7526], ["Al", 0.1762, 0.7621, 0.5402], ["Al", 0.3163, 0.7336, 0.6191], ["Al", 0.703, 0.6617, 0.9268], ["Al", 0.0242, 0.0723, 0.8781], ["O", 0.2819, 0.6952, 0.77], ["O", 0.24, 0.9462, 0.8012], ["Al", 0.8859, 0.8183, 0.5338], ["O", 0.3631, 0.5616, 0.696], ["O", 0.4638, 0.5231, 0.8177], ["O", 0.886, 0.8699, 0.7386], ["Al", 0.2053, 0.3688, 0.785], ["Al", 0.8165, 0.5518, 0.8259], ["O", 0.8332, 0.1311, 0.7086], ["O", 0.2061, 0.2098, 0.7905], ["Al", 0.7556, 0.5473, 0.6829], ["O", 0.0572, 0.7709, 0.8129], ["O", 0.1415, 0.764, 0.9566], ["O", 0.7381, 0.6647, 0.7995], ["N", 0.4593, 0.0428, 0.5029], ["Al", 0.8633, 0.9171, 0.9209], ["O", 0.8702, 0.6633, 0.8604], ["O", 0.8372, 0.883, 0.5817], ["Al", 0.7911, 0.1013, 0.8411], ["O", 0.6125, 0.4911, 0.6694], ["O", 0.0838, 0.2328, 0.5402], ["O", 0.2347, 0.0715, 0.5537], ["O", 0.6039, 0.2605, 0.5226], ["Al", 0.2408, 0.2539, 0.5537], ["O", 0.1537, 0.8588, 0.7301], ["Al", 0.5897, 0.3393, 0.6542], ["O", 0.2476, 0.6481, 0.5066], ["Al", 0.9973, 0.6161, 0.536], ["Al", 0.6704, 0.1463, 0.9252], ["O", 0.7018, 0.4801, 0.5429], ["O", 0.5182, 0.7385, 0.7825], ["O", 0.3139, 0.5953, 0.5921], ["O", 0.2975, 0.0633, 0.7223], ["Al", 0.7626, 0.855, 0.6942], ["O", 0.835, 0.0774, 0.6203], ["O", 0.0473, 0.0493, 0.9325], ["O", 0.9733, 0.279, 0.6526], ["Al", 0.9517, 0.3216, 0.8301], ["Al", 0.1622, 0.5142, 0.6015], ["Al", 0.7493, 0.5962, 0.5802], ["O", 0.7049, 0.4702, 0.8532], ["O", 0.8116, 0.2528, 0.8359], ["Al", 0.1164, 0.4698, 0.8859], ["Al", 0.8799, 0.3866, 0.6198], ["N", 0.0006, 0.4796, 0.5085], ["O", 0.2541, 0.8649, 0.5001], ["O", 0.2252, 0.2453, 0.614], ["Al", 0.4728, 0.1691, 0.8028], ["O", 0.3634, 0.1206, 0.8402], ["Al", 0.8517, 0.3874, 0.9238], ["Al", 0.73, 0.7473, 0.8526], ["O", 0.2483, 0.754, 0.6681], ["O", 0.6291, 0.6507, 0.9763], ["Al", 0.466, 0.755, 0.889]]}, "definitions": "The barrier for holes is the channel's valence edge less the insulator's, and that for electrons is the insulator's conduction edge less the channel's. By our own rule, the glass's valence edge passes over one filled level for every 20 anions, which in oxides usually puts it 0.2 to 0.7 eV under the highest, and with nitrogen can put it further. Its conduction edge passes over up to as many empty levels that are spread over fewer than ten atoms.", "run_times": ["r²SCAN and HSE06 on the channel's crystal in our DFT code (8 atoms): 46 s on 16 vCPUs (Intel Xeon).", "melt, quench and vibrations of the glass with PET-MAD, 6 runs (124 atoms): 1,336 to 3,092 s each on 4 vCPUs (AMD EPYC, Intel Xeon).", "r²SCAN relaxation of the glass in our DFT code, 6 runs (124 atoms): 96 to 401 s each on 16 vCPUs (AMD EPYC, Intel Xeon).", "levels of the glass in our DFT code, once with HSE06 and twice with dielectric-dependent PBE0, 6 runs (124 atoms): 102 to 258 s each on 16 vCPUs (AMD EPYC, Intel Xeon).", "melt and quench of the insulator on the channel with PET-MAD, 10 runs (260 atoms): 864 to 1,653 s each on 16 vCPUs (AMD EPYC, Intel Xeon).", "r²SCAN relaxation of the stack in our DFT code, 10 runs (260 atoms): 162 to 872 s each on 16 vCPUs (Intel Xeon)."]}